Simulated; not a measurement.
{"formula": "Mg2CoRhAs2", "space_group": "Ibam", "property": "Bader charges", "method": {"name": "r²SCAN, with Bader's analysis of the density", "program": "our DFT code", "known_error": "In our tests on over 100 crystals, our DFT code's and VASP's mean charges of an element differed by 0.01 e in the median, and by about 0.3 e at most, in perchlorates, where our DFT code's match a calculation with all the electrons."}, "notes": ["A Bader charge is not an oxidation state: in a salt it's usually smaller, and in an alloy it also counts how the atoms share the space.", "Our own script averages the atoms' charges, and gives any maximum of the density on a bond between two like atoms of a non-metal or metalloid to those atoms.", "Electrons between the atoms, as in an electride, count as an atom's unless the density has a maximum there.", "The remaining notes are on the crystal's structure and ground state.", "r²SCAN puts the magnetic metals Cr, Fe and Co too low in energy beside many of their compounds, so one that has been made can seem unstable, most of all where that element is among its competing phases.", "r²SCAN can give a metal moments that are too large, or that the real one lacks, and can choose the wrong order."], "structure": {"cell": {"a": 5.713, "b": 12.037, "c": 5.66}, "sites": [["Mg", "8j", 0.2393, 0.3439, 0], ["Co", "4a", 0, 0, 0.25], ["Rh", "4b", 0.5, 0, 0.25], ["As", "8j", 0.2246, 0.1205, 0]], "relaxed_in": "r²SCAN", "starting_structure": "a calculated one from the Alexandria database"}, "values": {"mean_charges_e": {"Mg": 1.62, "Co": -0.07, "Rh": -0.81, "As": -1.18}, "mean_basin_volumes_Å3": {"Mg": 6.1, "Co": 12.9, "Rh": 19.2, "As": 26.5}}, "ground_state": {"method": "r²SCAN", "program": "our DFT code", "energy_above_hull_meV_per_atom": 102, "magnetic_order": "antiferromagnetic"}, "run_times": {"this_property": ["Our DFT code, r²SCAN single point with Bader charges (24 atoms, 288 k-points, spin-polarised): 1.8 min on 16 vCPUs (AMD EPYC)."]}}